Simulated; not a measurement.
{"subject": "Segregation of In to the coincidence interface of Cu(111) with Al-terminated α-Al2O3(0001)", "series": ["Guests at the coincidence interface of Cu(111) with Al-terminated α-Al2O3(0001), in which the guest changes", "In at the interfaces of Cu (fcc), in which the other material or the faces that meet changes"], "method": "Plane-wave PAW r²SCAN, at a cutoff of 540 eV, with no spin–orbit coupling, zero-point energy or entropy. The periodic cell has 175 sites and one guest for every 0.72 nm² of the interface, 9.1 Å from its images. Its size is fixed, and its second interface, whose atoms are held, is 15.0 Å away across the Cu. The learned potential PET-MAD proposed forms at the interface from 23 starts. r²SCAN relaxed 6 of those forms, mostly the likeliest to be lowest. The perfect crystal, in a cell of 108 sites, was searched likewise. The starts had the guest both on sites and in holes, and an atom that it replaces goes to the perfect crystal. A guest beside a vacancy wasn't tried, and a large one may lie lower there. Nor was it tried on the sites of the Al2O3 or inside that, where it may lie lower. Relaxations ran to 0.015 eV/Å, looser than the program's default, on 6 k-points with a Gaussian smearing of 0.25 eV. Each energy is a single point on 33 k-points, at a smearing of 0.15 eV, with a search for lower electronic states, extrapolated to no smearing. In those the program solves a few k-points and interpolates to the rest, which isn't its default, and the search's trials take a coarser mesh. The other cells' meshes are about as dense. The other methods are such single points on r²SCAN's lowest structures, scaled to their own volume of Cu: PBEsol (510 eV, lengths × 0.9964) and RPBE (510 eV, lengths × 1.0269). Neighbours are an element's atoms up to 1.25 times as far as its nearest. A segregation energy is a form's energy less that of the guest's lowest form in the perfect crystal, so a negative one means that the interface binds it. Whether the guest would dissolve or precipitate isn't tested.", "known_errors": "In our tests on 6 cases at interfaces, twice the area moved the lowest segregation energy by 0.04 eV on average (8% of the mean size, and at most 0.11 eV), and the change in the work of separation by 0.07 eV on average (8% of the mean size, and at most 0.18 eV). Harder searches on other potentials found a form over 0.05 eV lower, in the bulk or at the interface, in none of 20 random cases, and on the faces in 4 of 20. None of those tests had a compound wire or SiO2. ", "lab_check": "Too few measurements could be compared to pass or fail our segregation energies at interfaces. Against the only one, a loosely measured enthalpy at Al's interface with Al₂O₃, r²SCAN bound the guest too weakly, by 57% of the measured size.", "clean_interface": {"method": "r²SCAN", "surface_cells_of_wire_and_partner": [13, 4], "angle_between_their_shortest_lattice_vectors_deg": 13.9, "wire_strain_percent": 0, "partner_principal_strains_percent": [-4.2, -4.2], "wire_thickness_A": 15.0, "partner_thickness_A": 10.1, "wire_atoms_in_a_full_layer": 13, "wire_atoms_added_at_the_interface": 4, "wires_outer_layers": [{"atoms": 4, "spacing_from_the_partners_first_layer_A": 0.79}, {"atoms": 13, "spacing_from_the_partners_first_layer_A": 2.64}], "pairs_across_the_interface": {"Cu-Al": {"shortest_A": 2.63, "within_3.04_A": {"pairs_per_nm2": 30.6, "mean_A": 2.77}}, "Cu-O": {"shortest_A": 2.0, "within_2.38_A": {"pairs_per_nm2": 16.7, "mean_A": 2.08}}}, "work_of_separation_J_m2": 1.68, "parted_face": "The faces keep the interface's own arrangement or number of atoms, so they aren't both perfect.", "work_of_adhesion_against_a_perfect_face_J_m2": 1.05, "work_of_parting_one_layer_within_the_wire_J_m2": 2.94, "found_by": "learned potentials' searches over translations and the number of the wire's atoms, with the lowest forms relaxed in r²SCAN. The orientation and termination were chosen, and the interface was kept sharp.", "works_between_the_materials": "They're of this form in a slab with the oxide's far face bare, since a second interface raises them."}, "in_the_perfect_crystal": [{"form": "in place of Cu", "r²SCAN": {"site_without_the_guest": {"neighbours": "12 Cu at a mean 2.53 Å", "Voronoi_volume_A3": 11.4}, "guest_to_neighbours_A": {"Cu": [2.61, 2.62, 2.62, 2.62, 2.62, 2.62, 2.62, 2.62, 2.62, 2.62, 2.62, 2.62]}, "guest_Voronoi_volume_A3": 12.7, "largest_move_of_the_host_A": 0.09, "guest_Bader_charge_e": 0.41}}], "at_the_interface": [{"form": "in place of Cu, 1.5 Å from the plane (the roomiest site)", "such_places_per_nm2": 1.39, "r²SCAN": {"site_without_the_guest": {"neighbours": "9 Cu at a mean 2.55 Å", "Voronoi_volume_A3": 14.7}, "guest_off_that_site_A": 0.36, "guest_to_neighbours_A": {"Cu": [2.63, 2.63, 2.63, 2.65, 2.65, 2.65, 2.94, 2.94, 2.94, 3.03, 3.04, 3.05], "O": [3.3, 3.31, 3.31], "Al": [3.45, 3.46, 3.47, 3.88]}, "guest_Voronoi_volume_A3": 15.9, "largest_move_of_the_host_A": 0.09, "guest_Bader_charge_e": 0.52, "segregation_energy_eV": -0.84}}, {"form": "in place of Cu, 1.4 Å from the plane", "such_places_per_nm2": 4.17, "r²SCAN": {"site_without_the_guest": {"neighbours": "10 Cu at a mean 2.56 Å, 1 Al at a mean 2.92 Å and 3 O at a mean 3.74 Å", "Voronoi_volume_A3": 13.3}, "guest_to_neighbours_A": {"Cu": [2.59, 2.59, 2.61, 2.62, 2.64, 2.64, 2.73, 2.73, 2.76, 2.81, 3.02], "Al": [2.93], "O": [3.21, 3.7, 3.92]}, "guest_Voronoi_volume_A3": 14.8, "largest_move_of_the_host_A": 0.19, "guest_Bader_charge_e": 0.25, "segregation_energy_eV": -0.54}}, {"form": "in place of Cu, 1.6 Å from the plane", "such_places_per_nm2": 4.17, "r²SCAN": {"site_without_the_guest": {"neighbours": "10 Cu at a mean 2.51 Å and 2 Al at a mean 3.52 Å", "Voronoi_volume_A3": 12.9}, "guest_off_that_site_A": 0.35, "guest_to_neighbours_A": {"Cu": [2.52, 2.55, 2.59, 2.62, 2.62, 2.66, 2.67, 2.71, 2.76, 2.83], "Al": [3.15, 3.65], "O": [3.35, 3.47, 3.74, 4.06]}, "guest_Voronoi_volume_A3": 14.9, "largest_move_of_the_host_A": 0.3, "guest_Bader_charge_e": 0.39, "segregation_energy_eV": -0.49}}, {"form": "in place of Cu, 0.3 Å from the plane, towards the Al2O3", "such_places_per_nm2": 4.17, "r²SCAN": {"site_without_the_guest": {"neighbours": "3 O at a mean 2.09 Å, 3 Cu at a mean 2.42 Å and 4 Al at a mean 2.76 Å", "Voronoi_volume_A3": 11.8}, "guest_to_neighbours_A": {"O": [2.14, 2.17, 2.19], "Cu": [2.35, 2.63, 2.65], "Al": [2.83, 2.86, 2.94, 2.94]}, "guest_Voronoi_volume_A3": 13.3, "largest_move_of_the_host_A": 0.26, "guest_Bader_charge_e": 1.02, "segregation_energy_eV": -0.47}}, {"form": "in place of Cu, 0.3 Å from the plane, towards the Al2O3 (the tightest site)", "such_places_per_nm2": 1.39, "r²SCAN": {"site_without_the_guest": {"neighbours": "3 O at a mean 2.07 Å, 3 Cu at a mean 2.39 Å and 4 Al at a mean 2.75 Å", "Voronoi_volume_A3": 11.4}, "guest_to_neighbours_A": {"O": [2.16, 2.16, 2.16], "Cu": [2.49, 2.5, 2.5], "Al": [2.88, 2.88, 2.88, 2.93]}, "guest_Voronoi_volume_A3": 13.2, "largest_move_of_the_host_A": 0.21, "guest_Bader_charge_e": 1.02, "segregation_energy_eV": -0.41}}, {"form": "in place of Cu, 1.5 Å from the plane", "such_places_per_nm2": 4.17, "r²SCAN": {"site_without_the_guest": {"neighbours": "10 Cu at a mean 2.55 Å and 1 Al at a mean 2.68 Å", "Voronoi_volume_A3": 12.6}, "guest_to_neighbours_A": {"Cu": [2.61, 2.61, 2.61, 2.63, 2.64, 2.65, 2.66, 2.68, 2.73, 2.75], "Al": [2.78], "O": [3.48, 3.61, 3.95, 4.02]}, "guest_Voronoi_volume_A3": 14.4, "largest_move_of_the_host_A": 0.19, "guest_Bader_charge_e": 0.05, "segregation_energy_eV": -0.38}}], "lowest_form": {"segregation_energy_eV": {"r²SCAN": -0.84, "PBEsol": -0.85, "RPBE": -0.76}, "agreement": "The methods agree on the sign. In r²SCAN, PBEsol and RPBE the interface binds the guest. They span 0.09 eV, or 11% of the largest."}, "cohesion": {"method": "The cell is parted between its two materials by 13 Å of vacuum, with a dipole correction, and relaxed. The change in the work of separation is the guest's energy on the faces less that in its lowest form at the interface (Rice and Wang's measure), so a positive one strengthens it and a negative one embrittles it. This is ideal brittle parting, with no plasticity, and it matters only as far as the guest gathers there. r²SCAN relaxed 4 of the potential's forms on the faces. The two materials stay joined at the cell's second interface.", "lab_check": "This sort missed its lab check, of the sign of a guest's effect on adhesion. With the guest in the lowest form that counted on either face, r²SCAN (in some cases r²SCAN+rVV10) had the right sign in 12 of 13 cases where it lowers a measured adhesion, and in 6 of 11 where it raises one (3 of 11 before we found values on oxides' faces unsound, and stopped counting them). With the guest kept on the wire's face those were 9 of 13 and 9 of 11. Most of the measurements are loose, and a bare face can be far more reactive than a real one.", "doubts": ["Some of these results are doubtful; see the notes after them."], "with_the_guest_on_the_face_of_the_wire": {"form": "in place of Cu, 0.3 Å beyond the outermost plane of the face of Cu, which is only of adatoms", "r²SCAN": {"site_without_the_guest": {"neighbours": "4 Cu at a mean 2.40 Å"}, "guest_off_that_site_A": 0.4, "guest_to_neighbours_A": {"Cu": [2.65, 2.67, 2.7, 2.74]}, "largest_move_of_the_host_A": 0.16, "guest_Bader_charge_e": 0.33, "change_in_work_function_eV": 0.06, "segregation_energy_eV": -1.55}, "change_in_work_of_separation_eV_per_guest": {"r²SCAN": -0.7, "PBEsol": -0.66, "RPBE": -0.55}, "at_this_coverage": {"r²SCAN": {"J_m2": -0.16, "percent_of_the_clean_work": -9.3}}, "agreement": "The methods agree on the sign. In r²SCAN, PBEsol and RPBE it lowers the work of this parting, which may not be the easiest. They span 0.15 eV, or 21% of the largest."}, "with_the_guest_on_the_face_of_the_other_material": "No value is given. In this cell a guest there can trade electrons with the wire, through the second interface, which it couldn't once they were parted. ", "notes_on_the_results": {"doubts": ["So its faces are metastable, and the value of a guest that disturbs them is unsure by up to about 0.6 eV."]}}, "structure": {"about": "The lowest form at the interface, relaxed in r²SCAN, in Å, from the guest outwards. The interface is normal to z.", "cell": [[8.849, 2.19, 0.0], [-6.321, 6.569, 0.0], [0.0, 0.0, 25.072]], "atoms": "In 0.00 0.00 0.00; Cu -1.30 -2.26 -0.35; Cu 2.61 0.01 -0.35; Cu -1.31 2.25 -0.36; Cu 1.21 2.27 -0.64; Cu -2.57 -0.08 -0.63; Cu 1.36 -2.19 -0.64; Cu -0.02 -1.45 -2.55; Cu -1.25 0.75 -2.55; Cu 1.27 0.71 -2.55; Cu 0.45 -2.64 1.41; Cu -2.51 0.96 1.41; Cu 2.09 1.73 1.41; O -0.36 -1.47 2.93; O -1.10 1.08 2.93; O 1.48 0.44 2.93; Al -1.92 -1.81 2.23; Al 2.55 -0.74 2.23; Al -0.61 2.59 2.22; Al 0.01 0.02 3.88; Cu -2.52 -1.49 -2.57; Cu 2.56 -1.43 -2.57; Cu -0.04 2.93 -2.57; O -2.96 -0.60 2.88; O 2.03 -2.24 2.88; O 0.96 2.89 2.88; Cu 3.79 -2.16 -0.48; Cu -3.82 2.16 -0.36; Cu -1.25 -3.66 -2.49; Cu 3.80 0.76 -2.49; Cu -2.56 2.92 -2.49; Cu 1.27 -3.66 -2.54; Cu -3.81 0.74 -2.54; Cu 2.54 2.94 -2.54; Cu -1.26 -0.72 -4.61; Cu 1.27 -0.73 -4.61; Cu 0.00 1.47 -4.61; O 0.21 -3.93 2.93; O -3.51 1.82 2.93; O 3.32 2.16 2.93; Al 0.63 -2.54 4.20; Al -2.52 0.75 4.20; Al 1.91 1.84 4.20; O 4.09 -0.38 2.92; Cu -5.07 0.04 -0.36; Cu 5.08 0.00 -0.49; O -1.37 -0.32 5.12; O 0.99 -1.01 5.12; O 0.41 1.38 5.12; Cu 0.00 -2.92 -4.58; Cu -2.53 1.47 -4.58; Cu 2.53 1.47 -4.59; Cu 5.06 -1.45 1.42; Al -5.05 1.48 2.20; Cu 5.06 -1.46 -2.56; Al -4.40 -1.08 3.86; Al 3.16 -3.26 3.86; Al -1.26 -4.38 3.86; O -0.87 -3.00 5.11; Cu -2.52 -2.92 -4.60; Cu 2.53 -2.91 -4.60; Cu -3.79 -0.72 -4.60; O -2.17 2.29 5.11; Cu 3.80 -0.71 -4.60; O 3.06 0.77 5.11; Cu 1.26 3.66 -4.60; Cu -1.28 3.66 -4.60; O 4.63 -2.82 2.92; Al 0.01 0.02 6.48; O -3.43 -2.10 5.11; O 1.79 -3.60 5.11; O -4.02 0.28 5.11; O 3.56 -1.90 5.11; Al -1.89 -1.81 6.03; Al 2.54 -0.71 6.03; Al -0.63 2.57 6.03; Cu 0.00 0.01 -6.66; Cu -6.28 2.19 -0.36; Cu 6.30 -2.21 -0.48; Al 5.06 -1.44 4.20; Cu -5.05 1.47 -4.59; Cu 1.27 -2.18 -6.66; Cu -2.52 0.01 -6.66; Cu -1.25 -2.18 -6.66; Cu 1.27 2.20 -6.66; Cu 2.53 0.02 -6.66; Cu -1.26 2.20 -6.66; O 6.47 -1.13 2.92; O -0.51 -1.48 7.33; O -1.03 1.21 7.33; O 1.56 0.32 7.33; O -2.86 -0.77 7.32; O 2.12 -2.07 7.32; Al -1.26 -4.36 6.47; Al -4.42 -1.08 6.47; Al 3.17 -3.27 6.47; O 0.76 2.90 7.32; Cu -3.79 2.20 -6.65; Cu 3.80 -2.18 -6.66; Al -5.05 1.48 6.02; O -2.30 -3.17 7.33; O 3.92 -0.39 7.33; O -1.60 3.61 7.33; Cu -5.05 0.01 -6.65; Cu 5.06 0.01 -6.66; O -3.66 1.80 7.32; O -6.60 1.18 5.11; O 6.22 -2.52 5.11; Al 0.64 -2.54 8.37; Al -2.52 0.75 8.37; Al 1.91 1.84 8.37; Cu 0.01 -1.44 -8.72; Cu -1.25 0.74 -8.72; Cu 1.26 0.74 -8.72; Al -1.90 -1.80 8.60; Al 2.54 -0.72 8.60; Al -0.62 2.58 8.60; O -5.46 0.11 7.32; Cu -2.53 -1.46 -8.70; Cu 2.55 -1.45 -8.70; Cu 0.00 2.94 -8.70; Cu -6.32 2.20 -6.65; Cu 6.32 -2.18 -6.66; Cu 1.27 -3.63 -8.70; Cu -3.78 0.74 -8.70; Cu 2.53 2.93 -8.70; Cu -1.25 -3.64 -8.73; Cu -2.53 2.92 -8.73; Cu 3.80 0.75 -8.73; O -1.57 -0.33 9.53; O 1.09 -1.17 9.53; O 0.49 1.56 9.53; O -6.02 2.52 7.32; Al 5.06 -1.44 8.37; O -0.78 -2.81 9.55; O -2.05 2.12 9.55; O 2.86 0.75 9.55; Al -5.05 1.48 8.59; Al 0.01 0.02 10.08; Cu 5.06 -1.45 -8.73; O 1.60 -3.62 9.51; O -3.94 0.46 9.51; O 2.36 3.22 9.51; O 3.65 -1.75 9.53; Cu -1.29 -0.75 -10.76; Cu 1.32 -0.72 -10.76; Cu -0.01 1.52 -10.76; O 5.51 -0.06 9.53; Al -1.24 -4.36 10.08; Al -4.42 -1.06 10.08; Al 3.16 -3.28 10.08; Cu 0.02 -2.88 -10.80; Cu -2.50 1.45 -10.80; Cu 2.51 1.47 -10.80; Cu -3.76 -0.71 -10.75; Cu 2.52 -2.88 -10.75; Cu 1.27 3.64 -10.75; Cu -2.51 -2.91 -10.78; Cu 3.80 -0.70 -10.78; Cu -1.27 3.66 -10.78; O 6.04 -2.51 9.53; Cu -5.05 1.48 -10.71; Cu 1.28 -2.13 12.15; Cu -2.49 -0.01 12.15; Cu -1.22 -2.21 12.14; Cu 1.23 2.20 12.15; Cu 2.55 0.07 12.14; Cu -1.31 2.19 12.14; Cu 0.01 0.02 12.47; Cu 3.79 -2.15 12.29; Cu -3.81 2.24 12.35; Cu 5.09 0.02 12.29; Cu -5.00 0.03 12.35; Cu 6.32 -2.19 12.29; Cu -6.33 2.16 12.35"}, "run_times": ["relaxations with the learned potential PET-MAD, which propose the guest's sites, 3 runs (108 to 175 atoms): 190 to 227 s each on 16 vCPUs (AMD EPYC, Intel Xeon).", "r²SCAN relaxation, 5 runs (108 to 175 atoms): 102 to 642 s each on 8 vCPUs (AMD EPYC, Intel Xeon).", "r²SCAN single point, with a search for lower electronic states, in the DFT code, 2 runs (108 to 175 atoms): 44 to 92 s each on one H200.", "r²SCAN single point, with a search for lower electronic states, in the DFT code, 8 runs (108 to 175 atoms): 957 to 2,228 s each on 16 vCPUs (AMD EPYC, Intel Xeon).", "PBEsol stresses of the perfect crystal, for its lattice, in the DFT code (1 atoms): 4 s on 16 vCPUs (AMD EPYC).", "PBEsol single point, with a search for lower electronic states, in the DFT code, 3 runs (108 to 175 atoms): 24 to 55 s each on one H100.", "PBEsol single point, with a search for lower electronic states, in the DFT code, 3 runs (108 to 175 atoms): 24 to 65 s each on one H200.", "RPBE stresses of the perfect crystal, for its lattice, in the DFT code (1 atoms): 5 s on 16 vCPUs (AMD EPYC).", "RPBE single point, with a search for lower electronic states, in the DFT code, 4 runs (108 to 175 atoms): 25 to 60 s each on one H100.", "RPBE single point, with a search for lower electronic states, in the DFT code, 2 runs (108 to 175 atoms): 30 to 33 s each on one H200.", "r²SCAN relaxation, 12 runs (175 to 176 atoms): 203 to 1,134 s each on 16 vCPUs (AMD EPYC, Intel Xeon, Intel Xeon 6975P-C).", "PBEsol single point, with a search for lower electronic states, in the DFT code (175 atoms): 942 s on 16 vCPUs (AMD EPYC 9755).", "RPBE single point, with a search for lower electronic states, in the DFT code (175 atoms): 887 s on 16 vCPUs (Intel Xeon 6975P-C).", "r²SCAN relaxation (175 atoms): 19 s on one H200.", "r²SCAN single point, with a search for lower electronic states, in the DFT code, in which at least one calculation stopped for want of memory, 3 runs: 225 to 390 s each on 16 vCPUs (AMD EPYC, AMD EPYC 9755, Intel Xeon).", "r²SCAN single point, with a search for lower electronic states, in the DFT code, 3 runs (175 to 176 atoms): 638 to 994 s each on 32 vCPUs (AMD EPYC, Intel Xeon).", "PBEsol single point, with a search for lower electronic states, in the DFT code, in which at least one calculation stopped for want of memory, 2 runs: 182 to 254 s each on 16 vCPUs (Intel Xeon, Intel Xeon 6975P-C).", "RPBE single point, with a search for lower electronic states, in the DFT code, in which at least one calculation stopped for want of memory, 2 runs: 191 to 278 s each on 16 vCPUs (Intel Xeon)."]}